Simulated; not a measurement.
{"formula": "RbCuFe(PO4)2", "space_group": "P2_1/c", "property": "electric field gradients and quadrupole couplings", "method": {"name": "r²SCAN+U (U = 3 eV on Cu and 2.5 eV on Fe)", "program": "dft", "known_error": "In our tests on 74 crystals, none a known magnet or with a U, 83 quadrupole couplings lay typically 10% from the measured ones, but small ones can be far off, and in four salts with nearly degenerate d orbitals Fe's Mössbauer splittings were mostly 1.6 to 3 times too large."}, "notes": ["The gradients are for atoms at rest. Vzz is the tensor's principal value of largest size. A coupling is the size of eQVzz/h, for the isotope's tabulated quadrupole moment Q (Stone, IAEA, INDC(NDS)-0833, 2021). A site's number counts its element's sites in the structure's order.", "The gradients are those of the magnetic state, whose order, uneven filling of the orbitals or slight distortion can give a site a gradient or an asymmetry that the structure's symmetry forbids. Where it makes a site's atoms differ, the largest is given. An NQR line leaves out the hyperfine field of that order, which would split it.", "The remaining notes are on the crystal's structure and ground state.", "In our tests on ten oxides and oxychlorides of divalent Cu, the gap in r²SCAN with a U missed measured ones by 0.4 eV on average, and was from 1.0 too narrow to 0.4 too wide.", "r²SCAN+U can choose the wrong magnetic order, or give one to a crystal that really has none.", "Where Cu is beyond divalent, the gap and the moments can be false: r²SCAN with a U gave both to LaCuO₃, whose films are paramagnetic metals (Wang et al., arXiv:2504.07369, 2025)."], "caution": "Some of these results are doubtful; see the notes after them.", "structure": {"cell": {"a": 8.086, "b": 9.932, "c": 9.234, "beta": 116.37}, "sites": [["Rb", "4e", 0.1577, 0.1346, 0.0754], ["Cu", "4e", 0.4273, 0.1188, 0.5578], ["Fe", "4e", 0.2289, 0.6239, 0.2455], ["P", "4e", 0.1217, 0.5887, 0.8577], ["P", "4e", 0.4938, 0.1584, 0.8607], ["O", "4e", 0.0307, 0.5099, 0.2465], ["O", "4e", 0.102, 0.7104, 0.7497], ["O", "4e", 0.1062, 0.6312, 0.01], ["O", "4e", 0.3124, 0.5222, 0.9026], ["O", "4e", 0.3408, 0.6103, 0.4888], ["O", "4e", 0.3563, 0.2377, 0.8983], ["O", "4e", 0.394, 0.0375, 0.7451], ["O", "4e", 0.4505, 0.7432, 0.7548]], "relaxed_in": "r²SCAN+U (U = 3 eV on Cu and 2.5 eV on Fe)", "starting_structure": "a measured one from the Crystallography Open Database"}, "values": {"sites": {"Rb": {"Vzz_1e21_V_per_m2": 6.15, "asymmetry": 0.86, "isotope": "87Rb", "quadrupole_coupling_size_MHz": 19.8, "highest_NQR_line_MHz": 11.1}, "Cu": {"Vzz_1e21_V_per_m2": -17.6, "asymmetry": 0.65, "Vzz_axis": "at 85° to its shortest bond (to O)", "isotope": "63Cu", "quadrupole_coupling_size_MHz": 93.6, "highest_NQR_line_MHz": 50.0}, "Fe": {"Vzz_1e21_V_per_m2": 3.19, "asymmetry": 0.44}, "P1": {"Vzz_1e21_V_per_m2": 1.11, "asymmetry": 0.29}, "P2": {"Vzz_1e21_V_per_m2": 2.6, "asymmetry": 0.57}, "O1": {"Vzz_1e21_V_per_m2": 9.59, "asymmetry": 0.23, "isotope": "17O", "quadrupole_coupling_size_MHz": 5.93, "highest_NQR_line_MHz": 1.76}, "O2": {"Vzz_1e21_V_per_m2": 9.38, "asymmetry": 0.16, "isotope": "17O", "quadrupole_coupling_size_MHz": 5.8, "highest_NQR_line_MHz": 1.73}, "O3": {"Vzz_1e21_V_per_m2": 9.43, "asymmetry": 0.26, "isotope": "17O", "quadrupole_coupling_size_MHz": 5.84, "highest_NQR_line_MHz": 1.73}, "O4": {"Vzz_1e21_V_per_m2": 8.92, "asymmetry": 0.72, "isotope": "17O", "quadrupole_coupling_size_MHz": 5.52, "highest_NQR_line_MHz": 1.53}, "O5": {"Vzz_1e21_V_per_m2": 9.15, "asymmetry": 0.16, "isotope": "17O", "quadrupole_coupling_size_MHz": 5.66, "highest_NQR_line_MHz": 1.69}, "O6": {"Vzz_1e21_V_per_m2": 8.8, "asymmetry": 0.66, "isotope": "17O", "quadrupole_coupling_size_MHz": 5.45, "highest_NQR_line_MHz": 1.53}, "O7": {"Vzz_1e21_V_per_m2": -8.26, "asymmetry": 0.92, "isotope": "17O", "quadrupole_coupling_size_MHz": 5.11, "highest_NQR_line_MHz": 1.37}, "O8": {"Vzz_1e21_V_per_m2": -8.98, "asymmetry": 0.8, "isotope": "17O", "quadrupole_coupling_size_MHz": 5.56, "highest_NQR_line_MHz": 1.52}}}, "ground_state": {"method": "r²SCAN+U", "program": "dft", "energy_above_hull_meV_per_atom": 0, "magnetic_order": "antiferromagnetic"}, "notes_on_the_results": {"notes": ["By Löwdin's projections, Cu's d orbitals hold 9.26 electrons, and dxy + dx²−y² − (dxz + dyz)/2 − dz² is −0.64, with z along the axis of Vzz. These counts move charge from anions to cations, so they compare only between sites with like neighbours, and to about 0.03 electron. A positive imbalance makes Vzz more positive, but uneven p orbitals, which aren't counted, often outweigh it.", "Where the asymmetry is near 1, Vzz's sign and axis say little.", "The remaining notes are on the crystal's structure and ground state.", "The electrons with a U may settle in several states, and this is the lowest that a search found in this cell."]}, "run_times": {"this_property": ["r²SCAN+U single point with electric field gradients (104 atoms, 36 k-points, spin-polarised): 5.2 min on 16 vCPUs (AMD EPYC).", "r²SCAN+U single point (104 atoms, 36 k-points, spin-polarised): 6.6 min on 16 vCPUs (AMD EPYC).", "Together these used 3.2 vCPU-hours."]}}